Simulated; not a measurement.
{"formula": "MnAu3Te4", "space_group": "P-43m", "property": "plasma frequency and Fermi velocity", "method": {"name": "r²SCAN+rVV10", "program": "The DFT code and BoltzTraP2 26.3.1", "known_error": "In our tests on 28 metals, its plasma frequencies missed the measured ones by 13% in the median and were mostly too high, most of all in the magnets Fe and FeSn, at 1.7 and 2.6 times the measured."}, "notes": ["BoltzTraP2 interpolated the bands from 145 irreducible k-points. The sums over the Fermi surface are at 300 K, without spin–orbit coupling. The plasma frequency is Drude's, unscreened. All electrons are taken to have one mean free path λ, which isn't calculated. Correlations that make electrons heavier are left out.", "These are the figures of the magnetic order that is given, and can change much with that order.", "The remaining notes are on the crystal's structure and ground state.", "r²SCAN+rVV10 can give a metal moments that are too large, or that the real one lacks, and can choose the wrong order."], "values": {"plasma_frequency_eV": 3.44, "rms_fermi_velocity_1e5_m_per_s": 5.54, "resistivity_times_mean_free_path_1e-16_ohm_m2": 24.9}, "structure": {"cell": {"a": 5.965}, "sites": [["Mn", "1a", 0, 0, 0], ["Au", "3d", 0.5, 0, 0], ["Te", "4e", 0.28, 0.28, 0.28]], "relaxed_in": "r²SCAN+rVV10", "starting_structure": "a calculated one from the Alexandria database"}, "ground_state": {"method": "r²SCAN+rVV10", "program": "dft", "energy_above_hull_meV_per_atom": 98, "magnetic_order": "antiferromagnetic"}, "notes_on_the_results": {"notes": ["On their own k-mesh, these sums have 0.39 states per eV and atom at the Fermi level."]}, "run_times": {"this_property": ["r²SCAN+rVV10 single point with band energies, 7 runs (16 atoms, 6×6×6 k-mesh, spin-polarised): from 37 s (bands at 16 k-points) to 7.5 min (bands at 320 k-points) on 16 vCPUs (Intel Xeon), summing to 20 min.", "BoltzTraP2, band interpolation and Boltzmann transport, 4 runs (16 atoms): from 5 s (20 bands, 56 irreducible k-points) to 10 s (22 bands, 145 irreducible k-points) on 4 vCPUs (AMD EPYC), summing to 27 s.", "Together these used 5.3 vCPU-hours."]}}